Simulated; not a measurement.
{"formula": "YF3", "space_group": "P6_3/m", "property": "point defect", "of": {"defect": "interstitial Li"}, "method": {"name": "DD-RSH-CAM supercell at one k-point, with the atoms held where r²SCAN left them after a search in PBEsol, and corrected for its size", "program": "VASP 6.6.1, with our DFT code for the band gap and the permittivities, and pydefect 0.10.1 for the correction"}, "notes": ["Charges from +1 to −3 were calculated, in a supercell of 72 atoms whose images lie 10.2 Å apart. There, at one mean-value k-point, away from Γ, VASP relaxed eleven defect structures with PBEsol, and then, with r²SCAN, the best at each charge that the defect held. A relaxation stops, often at its first step in the second functional, once it is predicted to gain under 4 meV more in the first or 8 meV in the second, and that gain is counted. One that runs out of steps may have up to 50 meV left. The size correction (after Kumagai and Oba) uses a static permittivity of 6.4 to 9.0 by axis.", "Only its likeliest places were calculated, so a lower one may have been missed. Only the nearest neighbours are listed, so longer bonds may be left out.", "In our tests on seven alkali halides, DD-RSH-CAM's gap was within 0.45 eV of the measured one in five, and 0.8 and 1.3 eV too wide in the two fluorides. So this gap may be too wide, and levels may lie nearer one edge or both than is given.", "The remaining notes are on the crystal's structure and ground state.", "The gap of a halide in r²SCAN is typically 25 to 35% too narrow, by our tests."], "caution": "Some of these results are doubtful; see the notes after them.", "structure": {"cell": {"a": 5.872, "c": 3.576}, "sites": [["Y", "2c", "1/3", "2/3", 0.25], ["F", "6h", 0.4053, 0.0855, 0.25]], "relaxed_in": "r²SCAN", "starting_structure": "a calculated one from the Open Quantum Materials Database"}, "values": {"host_band_gap_eV": 14.29, "stable_charges": null, "transition_levels": null}, "ground_state": {"method": "r²SCAN", "program": "our DFT code", "energy_above_hull_meV_per_atom": 18, "magnetic_order": "none"}, "notes_on_the_results": {"notes": ["VASP then ran DD-RSH-CAM on six of the defect's structures and on the perfect cell, with the atoms held. Those are the states that were stable in r²SCAN or might become so, and the hybrid hasn't tested any other charge. The valence-band top is the perfect cell's highest level, moved by r²SCAN's step from its k-point to the true top, and the gap of 14.3 eV is DD-RSH-CAM's by our DFT code. DD-RSH-CAM's share of exact exchange falls from 100% at short range to 42% at long range, which is the inverse of the crystal's electronic permittivity, and is half way between at 0.3 Å.", "The study in r²SCAN has these doubts. A charge more negative than 0 would be unusual for this defect, and isn't counted. By this method an electron also traps itself in the perfect crystal, by 0.99 eV, so no more than the rest of its depth binds it to the defect. Whether a charge more negative than 0 is stable isn't known, since that turns on an energy that this method can't give. The hybrid ran only on its structures, so a level beside a charge of −1 isn't settled here either.", "As the Fermi level rises through the gap, the defect's charge seems to go from +1 to −1, then −3. (+1/−1) isn't settled, and came out 12.22 eV above the valence-band top and 2.07 eV below the conduction-band bottom. It takes more than one electron at once (negative U), and there the charge 0 lies 0.30 eV higher. (−1/−3) isn't settled, and came out 13.04 eV above the valence-band top and 1.25 eV below the conduction-band bottom. It takes more than one electron at once, but there the charge −2 lies 0.01 eV higher, so near that a negative U isn't shown.", "Counting from the valence-band top, the study from r²SCAN's energies, in HSE06's gap of 10.4 eV, has (+1/0) at 8.78 eV; (0/−1) unsettled at 9.98 eV; (−1/−3) at 10.05 eV. That puts (+1/0) 1.65 eV and (−1/−3) 0.38 eV below HSE06's conduction-band bottom. That study's energy at a charge of 0 isn't plain r²SCAN's, whose self-interaction tends to spread a carrier. The trapped electron's energy is taken from its orbital, as calculated in the same structure without that carrier. Not all of that study's levels are settled.", "At a charge of +1, it has 6 F at 2.15 to 2.23 Å. At a charge of −1, it has 4 F at 1.75 to 2.10 Å, and one F atom has moved 1.5 Å off its site. At a charge of −3, it has 3 F at 1.80 to 2.17 Å, and 2 F atoms have moved 1.2 to 1.3 Å off their sites.", "With self-interaction taken out, the study in r²SCAN traps an electron 1.65 eV from the conduction-band bottom, at a charge of 0. Methods can differ by half an eV or more on such a carrier, even on one structure.", "At a charge of −1 or −3 the defect has more electrons than its kind usually holds. The extra electrons may be trapped on the host's atoms beside it, and no run shows whether they would be lower if trapped far away.", "The remaining notes are on the crystal's structure and ground state.", "The crystal lies 18 meV per atom above another structure of this formula, a measured one (COD 4124705) in space group Pnma."], "on_the_method": {"known_error": "This sort of defect wasn't checked systematically, but donors' levels deeper than 0.1 eV were 0.4 eV from measured ones on average, and anion vacancies' 0.2 eV."}}, "run_times": {"this_property": ["Our DFT code, r²SCAN DFPT permittivity and Born charges with their ground state (8 atoms, 112 k-points, further k-points of its own for the field's response): 10 s on 4 vCPUs (AMD EPYC).", "Our DFT code, RPA@r²SCAN dielectric matrix at one q-point with its ground state (8 atoms, 12 k-points, 959 empty bands, 150 eV screening cutoff): 11 s on 16 vCPUs (Intel Xeon).", "Our DFT code, DD-RSH-CAM single point (8 atoms, 96 k-points): 15 s on 16 vCPUs (Intel Xeon).", "Our DFT code, DD-RSH-CAM's screened stand-in single point with band energies (8 atoms, 96 k-points, bands at 1 k-point): 17 s on 16 vCPUs (AMD EPYC).", "Our DFT code, r²SCAN single point (8 atoms, 112 k-points): 5 s on 4 vCPUs (AMD EPYC).", "Our DFT code, HSE06 single point with band energies (8 atoms, 96 k-points, bands at 1 k-point): 14 s on 16 vCPUs (AMD EPYC).", "Our DFT code, r²SCAN single point with band energies (8 atoms, 200 k-points, bands at 4 k-points): 6 s on 4 vCPUs (AMD EPYC).", "Our DFT code, r²SCAN DFPT Γ-point phonons, permittivity and Born charges with their ground state (8 atoms, 112 k-points, further k-points of its own for the field's response): 13 s on 16 vCPUs (AMD EPYC).", "pydefect, finite-size charge corrections, 23 runs: 2 to 4 s each on 4 vCPUs, summing to 68 s.", "Its runs, timed or not, include those on the perfect crystal, and the semilocal search for the defect's structures."]}}